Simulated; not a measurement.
{"property": "XPS core-level shifts at a defect", "host": "wurtzite GaN", "formula": "GaN", "space_group": "P6_3mc", "defect": "As on a site of N next to Zn on a site of Ga", "symbol": "As_N–Zn_Ga(-1)", "charge": -1, "series": ["Core-level shifts of As in wurtzite GaN", "Core-level shifts of Zn in wurtzite GaN", "Core-level shifts of the host's atoms around a guest on a site of N next to Zn on a site of Ga in wurtzite GaN"], "method": "Every value is calculated by DFT, and not measured, in the plane-wave PAW program VASP 6.6.1. The cell has 156 sites, on a lattice from r²SCAN in our DFT code, with one mean-value k-point, a cutoff of 410 eV, a finer grid for the density than usual and the PAW files As_GW, Ga_d_GW, N and Zn. The start is the lowest state of this charge in an earlier search of many sites, shapes and spins, in r²SCAN and HSE06. Its relaxation is in the meta-GGA r²SCAN, as a closed shell. That state's bonds, charges and core levels are used to choose at most three atoms, within 5.5 Å of the defect. On that structure, r²SCAN, the screened hybrid HSE06 and the GGA PBEsol give each one's binding energy as the difference of two total energies (ΔSCF), without and with a whole core hole. Its electron leaves the cell, the valence electrons relax, and the atoms and the other core electrons are held. The hole has no spin, and there is no spin–orbit coupling. Such an energy holds a constant of the PAW file, so only its shift is given, from a reference in the same supercell. Our own code aligns each cell with the perfect one by its far atoms' core levels, and takes out the potential of a charged defect's images, as Kumagai and Oba's point charges (Phys. Rev. B 89, 195205) in the crystal's calculated static permittivity. Bader charges are from critic2, with the smooth valence density summed in the whole density's basins, so they can differ from all-electron ones. The warm-ups start from neutral atoms' density, which in a charged cell draws a harmless warning from VASP's mixer (BRMIX).", "definitions": "A positive shift is to a higher binding energy. It's that between two peaks of one sample, with one Fermi level, in the limit of few defects. A defect that moves the Fermi level also moves all the peaks together, which isn't counted. A charged defect's own potential is counted, with no screening by free carriers or by a nearby defect of the other sign. The initial-state part is from the Kohn–Sham core level in the ground state, and the screening part is the rest, which is negative where the electrons screen the hole better than at the reference. The final state is the one that an SCF with a closed shell reached, and there are no satellites, widths or intensities. Few atoms lie beside a dilute defect, so a shift doesn't show that its peak could be seen. A small v is a vacancy.", "lab_check": "This method missed its lab check, whose mark was a mean miss of 25%. On 36 shifts of a host's atom with one or two known bonds changed, r²SCAN's mean miss was 0.63 eV, or 56% of the measured shifts' mean size (59% in HSE06 and 52% in PBEsol). Of the 34 that were measured at 0.3 eV or more, it gave 33 the right sign and 1 almost no shift, but it gave the smaller shift of Si–H in silicon the wrong sign. All are lines of O, C, Si, Ge or As, so no metal's line was checked, and none was measured at a lone defect in a bulk crystal. They are of the same bond at a surface, at an interface or in a film, where its strain, screening and charge differ. Our shift was too large in 13 of the 14 where our defect was charged (mostly O–H), and too small in 15 of the 22 where it was neutral. On 6 shifts between two forms of a guest, mostly in heavily doped or implanted samples, r²SCAN's mean miss was 2.55 eV (89%), with every sign right. Most of that miss is from two shifts in SiO₂ between forms of opposite charge, which it made about 2.5 times too large.", "known_error": "In our tests in r²SCAN, a cell about twice as large moved 35 shifts at 16 charged defects by a mean 0.02 eV (1.5% of their mean size) and at most 0.08, and 12 shifts at 6 neutral ones by a mean 0.04 eV (6%) and at most 0.15, at a deep defect in silicon. A cutoff of 600 eV with harder PAW files for the light elements moved 20 shifts by a mean 0.01 eV (0.7%). Like atoms' core levels in the perfect cells differ by up to 0.04 eV, and mostly by under 0.01, so a shift of under 0.1 eV means little. Searching 61 defects again, with three times the random moves, found a lower state at 7 of their 183 stable charges (4%).", "notes": ["This PAW file for As freezes the shallow 3d shell that holds the hole, which can put its shifts off, above all beside O or F. "], "lines": [{"line": "As 3d", "atom": "As1", "which": "the defect's own As", "neighbours_in_r²SCAN": "3 Ga at 2.24 to 2.25 Å and 1 Zn at 2.26 Å", "Bader_charge_in_r²SCAN_e": -0.94, "against": "the line of As_Ga(+2) in the same crystal", "shift_eV": {"r²SCAN": -5.83, "HSE06": -5.93, "PBEsol": -5.43}, "agreement_between_methods": "The three methods agree on the sign. They span 0.50 eV, or 9% of their mean size.", "parts_in_r²SCAN_eV": {"initial_state": -5.9, "screening": 0.07}, "alignment_and_images_included_in_r²SCAN_eV": -0.98, "reference_sites_in_r²SCAN": [{"neighbours": "4 N at 1.83 to 1.84 Å", "Bader_charge_e": 2.1}]}, {"line": "Zn 2p", "atom": "Zn2", "which": "the defect's own Zn", "neighbours_in_r²SCAN": "3 N at 2.00 Å and 1 As at 2.26 Å", "Bader_charge_in_r²SCAN_e": 0.96, "against": "the line of Zn_Ga(-1) in the same crystal", "shift_eV": {"r²SCAN": 0.17, "HSE06": 0.16, "PBEsol": 0.19}, "agreement_between_methods": "The three methods agree on the sign. They span 0.03 eV, or 17% of their mean size.", "parts_in_r²SCAN_eV": {"initial_state": 0.54, "screening": -0.37}, "alignment_and_images_included_in_r²SCAN_eV": 0.07, "reference_sites_in_r²SCAN": [{"neighbours": "4 N at 2.02 Å", "Bader_charge_e": 1.1}]}, {"line": "Ga 2p", "atom": "Ga6", "which": "the Ga whose bonds the defect changes most, or one of several such, which is on or near a site of its own, 2.2 Å from the nearest part of the defect", "neighbours_in_r²SCAN": "3 N at 1.94 to 1.95 Å and 1 As at 2.24 Å", "Bader_charge_in_r²SCAN_e": 1.38, "against": "the line of Ga in the perfect crystal", "shift_eV": {"r²SCAN": -0.59, "HSE06": -0.6, "PBEsol": -0.56}, "agreement_between_methods": "The three methods agree on the sign. They span 0.04 eV, or 7% of their mean size.", "parts_in_r²SCAN_eV": {"initial_state": -0.33, "screening": -0.26}, "alignment_and_images_included_in_r²SCAN_eV": -0.29, "reference_sites_in_r²SCAN": [{"neighbours": "4 N at 1.95 Å", "Bader_charge_e": 1.61}]}], "structure_in_r²SCAN": {"shape": "One As lies on a 4-fold site of N, with 3 Ga at 2.24 to 2.25 Å and 1 Zn at 2.26 Å. One Zn lies 0.41 Å from a 4-fold site of Ga, with 3 N at 2.00 Å and 1 As at 2.26 Å. Those two atoms are 2.26 Å apart.", "largest_force_eV_per_Å": 0.02, "triplet_above_the_closed_shell_at_this_structure_and_k_point_eV": 2.46, "nearest_and_most_shifted_atoms": {"columns": "atom, x, y and z (Å from the defect's middle), Bader charge (e), and initial-state shift (eV; As 3d, Ga 2p, N 1s and Zn 2p) from its own site in the perfect crystal, or for one of the defect's own atoms from its reference", "rows": ["As1 -0.922 -0.528 -0.388 -0.94 -5.90", "Zn2 0.922 0.528 0.389 +0.96 +0.54", "N3 0.641 2.327 -0.426 -1.60 -0.89", "N4 2.341 -0.613 -0.428 -1.60 -0.88", "N5 0.627 0.363 2.356 -1.60 -0.87", "Ga6 -2.807 0.457 0.329 +1.38 -0.33", "Ga7 -1.007 -2.653 0.329 +1.38 -0.33", "Ga8 -1.001 -0.574 -2.639 +1.40 -0.33", "Ga9 3.837 0.339 0.239 +1.61 -0.47", "Ga10 2.212 3.152 0.240 +1.61 -0.48", "Ga11 2.197 -0.582 2.865 +1.61 -0.45", "Ga12 0.593 2.193 2.867 +1.61 -0.46", "Ga13 -0.998 -0.573 2.793 +1.63 -0.35", "Ga14 2.178 -2.401 0.237 +1.62 -0.44", "Ga15 -0.985 3.082 0.240 +1.62 -0.44", "Ga16 2.184 -0.566 -2.340 +1.62 -0.45", "Ga17 0.602 2.173 -2.337 +1.62 -0.46", "N18 0.642 0.371 -3.088 -1.61 -0.47"]}, "references": {"As_Ga(+2)": "One As lies on a 4-fold site of Ga, with 4 N at 1.83 to 1.84 Å.", "Zn_Ga(-1)": "One Zn lies on a 4-fold site of Ga, with 4 N at 2.02 Å."}, "primitive_cell_Å": ["3.1839 0.0000 0.0000", "-1.5920 2.7574 0.0000", "0.0000 0.0000 5.1846"], "supercell_matrix": [[3, -1, 1], [-2, -3, 2], [1, -2, -2]], "nearest_image_Å": 12.6}, "run_times": ["r²SCAN relaxation in VASP, with core levels and a triplet's single point, 3 runs (156 atoms): 820 to 1,031 s each on 16 vCPUs (AMD EPYC, Intel Xeon).", "r²SCAN relaxation of the perfect cell in VASP, with core levels (156 atoms): 701 s on 16 vCPUs (AMD EPYC).", "r²SCAN single point in VASP, and its Bader charges in critic2, 4 runs (156 atoms): 457 to 605 s each on 16 vCPUs (AMD EPYC, Intel Xeon).", "r²SCAN single points without a core hole and with each, in VASP, from a semilocal warm-up, 5 runs (156 atoms): 970 to 1,271 s each on 16 vCPUs (AMD EPYC).", "HSE06 single point without a core hole, in VASP, from a semilocal warm-up, 4 runs (156 atoms): 2,065 to 3,015 s each on 16 vCPUs (AMD EPYC, Intel Xeon).", "HSE06 single point with a core hole, in VASP, from a semilocal warm-up, 7 runs (156 atoms): 1,604 to 3,012 s each on 16 vCPUs (AMD EPYC, Intel Xeon).", "PBEsol single points without a core hole and with each, in VASP, from a semilocal warm-up, 5 runs (156 atoms): 443 to 1,526 s each on 16 vCPUs (AMD EPYC).", "PBEsol single point without a core hole, in VASP, from a semilocal warm-up (156 atoms): 181 s on 16 vCPUs (Intel Xeon)."]}